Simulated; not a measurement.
{"formula": "SrO", "space_group": "Fm-3m", "property": "the gap and the moments in a hybrid functional", "method": {"name": "a hybrid functional, starting from the crystal as relaxed in r²SCAN", "program": "dft", "settings": {"hybrid": "r2SCANh"}, "run_in": "r²SCANh", "as_run": ["The DFT code calculated the crystal as relaxed in r²SCAN, with no atom moved, in r²SCANh, which has 10% exact exchange at every range, with the rest of exchange and correlation from r²SCAN."], "in_general": "Bands and any moments are made self-consistent in the hybrid from the ground state's magnetic order, with atoms held and without spin–orbit coupling. The less a crystal screens, the more exact exchange it needs. In our tests against 125 nonmagnetic solids' measured gaps, HSE06 was mostly nearer where PBE0 gave under 5 eV, which averaged 0.5 too wide. PBE0 was nearer above. Beyond 6.5 eV both fell short. The DFT code gives the levels and the moments, and our own scripts find the band edges among them."}, "notes": ["The DFT code calculated the crystal as relaxed in r²SCAN, with no atom moved, in r²SCANh, which has 10% exact exchange at every range, with the rest of exchange and correlation from r²SCAN."], "values": {"band_gap_by_r²SCANh_in_eV": 4.61}, "structure": {"cell": {"a": 5.16}, "sites": [["Sr", "4a", 0, 0, 0], ["O", "4b", 0.5, 0.5, 0.5]], "relaxed_in": "r²SCAN", "starting_structure": "a measured one from the Crystallography Open Database"}, "notes_on_the_results": {"notes": ["Band gap (r²SCANh): 4.61 eV, indirect, from Γ to X. The least direct gap is 4.70 eV, at X. r²SCAN's own gap is 3.80 eV, and its least direct gap is 3.88 eV."]}, "run_times": {"this_calculation": ["r²SCANh single point with band energies (2 atoms, 5×5×5 k-mesh, bands at 3 k-points): 3 s on 16 vCPUs (AMD EPYC)."]}}